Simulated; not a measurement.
{"formula": "C5H5CoN5O3", "space_group": "P-1", "property": "relaxed structure and formation energy", "method": {"name": "r²SCAN+rVV10", "program": "dft", "known_error": "On molecular and organic crystals with hydrogen in our tests, none with a Hubbard U, it put 14 formation energies 0.1 eV per atom below their measured enthalpies, and made volumes 5% too small, on average. Its competing phases and elements may have used any of our builds. Put on one zero, their energies agreed within 0.13 meV per atom in nine of ten, but about one magnetic run in fifty ended in another state."}, "notes": ["The hull is built from a list of measured and predicted phases of these elements, in the same method. Most of those were relaxed by a learned potential and then loosely by DFT, which in a few left the potential's cell as it was.", "In our tests the cohesive energies of 22 transition metals missed by 0.4 eV per atom on average, and a compound carries its elements' errors in proportion.", "The formation energy leaves out zero-point energy, which matters with so much hydrogen.", "An organic compound can lie far above the hull and still keep, since its bonds change only over high barriers.", "The groups are judged by their atoms' distances, and leave out bonds to metals.", "A label such as C1 counts that element's sites, in the structure's order.", "The formation energy is relative to ferromagnetic fcc Co (lower in r²SCAN+rVV10 than its usual form), graphite, O₂ molecules, N₂ molecules and H₂ molecules.", "Our list of phases has no other structure of this formula, so none was compared.", "r²SCAN makes azides too stable beside N₂. In our tests without dispersion, 11 metal azides all came out below their measured formation enthalpies (Gray and Waddington, 1956, Proc. R. Soc. Lond. A 235, 106), by 0.5 to 1.1 eV for each N₃ group. So an azide can seem stable though the real one would release energy by giving off N₂.", "Its gap is called direct or indirect in the zone of the magnetic cell, which is twice as large as the crystal's primitive cell and folds its bands.", "Without a U, the gap in r²SCAN+rVV10 of a compound with moments on an open d shell can be several times too narrow.", "r²SCAN+rVV10 can choose the wrong magnetic order, or give one to a crystal that really has none."], "values": {"formation_energy_eV_per_atom": -0.285, "energy_above_hull_meV_per_atom": 248, "cohesive_energy_eV_per_atom": 4.9, "band_gap_eV": 1.33, "gap_is_direct": true, "least_direct_gap_eV": 1.33, "density_g_per_cm3": 2.23, "volume_Å3_per_atom": 9.48, "magnetic_order": "antiferromagnetic", "kind_of_order_is_decided_in_this_method": true, "net_moment_μB_per_formula_unit": 0.0, "covalent_groups_of_non_metals_per_formula_unit": {"C5H3N2O2": 1, "H2O": 1, "N3": 1}, "dimensions_of_bonding": 1, "is_polar": false, "nearest_neighbours_Å": {"O–H": 0.98, "C–H": 1.08, "N–N": 1.15, "C–O": 1.24, "C–N": 1.33, "Co–N": 2.08}, "neighbours": {"Co": "4 N (2 at 2.08, 1 at 2.13 and 1 at 2.17 Å) and 2 O at 2.08 and 2.10 Å [CoN₄O₂ octahedron, angles 76 to 101°]", "C1": "2 O at 1.24 and 1.28 Å (126° apart) and 1 C at 1.50 Å", "C2, C3 and C5": "1 H at 1.08 Å, 1 N at 1.33 to 1.34 Å and 1 C at 1.38 to 1.39 Å (N–C–C 121 to 122°)", "C4": "1 N at 1.34 Å and 2 C at 1.39 and 1.50 Å", "O1": "1 C at 1.28 Å and 1 Co at 2.10 Å (C–O–Co 117°)", "O2": "2 H at 0.98 and 0.99 Å (112° apart) and 1 Co at 2.08 Å", "O3": "1 C at 1.24 Å", "N1": "1 N at 1.20 Å and 2 Co at 2.08 and 2.17 Å", "N2": "2 N at 1.15 and 1.20 Å (178° apart)", "N3 and N5": "2 C at 1.33 to 1.34 Å (117 to 118° apart) and 1 Co at 2.08 to 2.13 Å", "N4": "1 N at 1.15 Å", "H1": "1 O at 0.98 Å, facing 1 O at 1.76 Å (O–H···O 157°)", "H2": "1 O at 0.99 Å, facing 1 O at 1.68 Å (O–H···O 167°)", "H3, H4 and H5": "1 C at 1.08 Å"}, "shortest_distances_of_other_pairs_Å": {"Co–Co": 3.35}, "lowest_mixture_of_other_formulas": [{"formula": "NH4CH2O2N", "space_group": "Ibam", "share_of_atoms": 0.482, "formation_energy_eV_per_atom": -0.731, "structure_is_from": "the Materials Project"}, {"formula": "C", "share_of_atoms": 0.219}, {"formula": "N2", "space_group": "P4_2/mnm", "share_of_atoms": 0.175, "formation_energy_eV_per_atom": -0.047, "structure_is_from": "the Materials Project"}, {"formula": "Co3O4", "space_group": "Fd-3m", "share_of_atoms": 0.123, "formation_energy_eV_per_atom": -1.409, "structure_is_from": "the Materials Project"}], "energy_above_that_mixture_meV_per_atom": 248}, "measured": ["Measured at 294 K: a = 7.048 Å, b = 7.100 Å, c = 8.112 Å, α = 103.81°, β = 95.83° and γ = 103.00° (Hu et al., Dalton transactions, 2010; COD 7026645). The relaxed volume is 5.0% smaller. In the measured cell, the relaxed fractional coordinates put every atom but H within 0.14 Å of its measured place, and every H within 0.31 Å. A measured place of H is often rough, above all where it was found with X-rays, which hardly see H and put it too near the atom that it is bonded to.", "Measured: volume 9.97 Å³/atom (294 K, diffraction)."], "structure": {"cell": {"a": 6.96, "b": 6.993, "c": 7.957, "alpha": 105.83, "beta": 95.57, "gamma": 101.64}, "sites": [["Co", "2i", 0.0613, 0.0427, 0.2179], ["C", "2i", 0.2697, 0.7711, 0.3375], ["C", "2i", 0.3022, 0.8096, 0.7923], ["C", "2i", 0.3792, 0.1054, 0.7169], ["C", "2i", 0.4247, 0.9108, 0.279], ["C", "2i", 0.4985, 0.797, 0.8017], ["O", "2i", 0.097, 0.8083, 0.3266], ["O", "2i", 0.1374, 0.292, 0.4456], ["O", "2i", 0.3196, 0.6396, 0.3979], ["N", "2i", 0.0551, 0.1992, 0.03], ["N", "2i", 0.1577, 0.3503, 0.0129], ["N", "2i", 0.2425, 0.9667, 0.7564], ["N", "2i", 0.2539, 0.4926, 0.9902], ["N", "2i", 0.3639, 0.0603, 0.23], ["H", "2i", 0.0489, 0.2922, 0.5344], ["H", "2i", 0.1934, 0.4313, 0.44], ["H", "2i", 0.1919, 0.6939, 0.8193], ["H", "2i", 0.333, 0.2285, 0.6787], ["H", "2i", 0.4575, 0.3303, 0.1662]], "relaxed_in": "r²SCAN+rVV10", "before_relaxation": {"source": "a measured one from the Crystallography Open Database", "space_group": "P-1", "cell": {"a": 7.048, "b": 7.1, "c": 8.112, "alpha": 103.81, "beta": 95.83, "gamma": 103}, "sites": [["Co", "2i", 0.0566, 0.0368, 0.214], ["C", "2i", 0.2612, 0.7748, 0.3416], ["C", "2i", 0.3064, 0.82, 0.8005], ["C", "2i", 0.39, 0.1067, 0.7166], ["C", "2i", 0.4184, 0.9113, 0.2802], ["C", "2i", 0.4979, 0.8062, 0.8092], ["O", "2i", 0.0937, 0.8139, 0.3331], ["O", "2i", 0.1293, 0.2796, 0.4301], ["O", "2i", 0.3078, 0.6444, 0.4], ["N", "2i", 0.0536, 0.1968, 0.0242], ["N", "2i", 0.157, 0.3496, 0.0115], ["N", "2i", 0.2513, 0.9731, 0.7599], ["N", "2i", 0.2535, 0.4941, 0.9955], ["N", "2i", 0.3626, 0.0589, 0.2288], ["H", "2i", 0.063, 0.282, 0.5], ["H", "2i", 0.177, 0.39, 0.424], ["H", "2i", 0.2119, 0.7193, 0.8237], ["H", "2i", 0.357, 0.2137, 0.6838], ["H", "2i", 0.4692, 0.3005, 0.1574]]}}, "notes_on_the_results": {"notes": ["DFT reaches this structure both by itself and after a learned potential has taken the relaxation's first steps. No distortion of lower symmetry was looked for, except any that an order of spins or orbitals brings, so the crystal may be unstable against one.", "Through its 2 O and 4 N, Co shares an edge with 1 Co. That count leaves out C.", "The strongest bonds, judged by their lengths, form chains, and the shortest contact between those is O–H at 1.68 Å. Between atoms other than H it is O–O at 2.65 Å.", "The relaxed crystal is itself among the listed phases, and the Materials Project or the COD lists a sample in its space group."]}, "run_times": {"relaxation_and_ground_state": ["The learned potential PET-OMat, first guess at the structure, which DFT may not use (38 atoms): 15 s on 4 vCPUs (Intel Xeon).", "r²SCAN+rVV10 single point, 23 runs: from 7 s (38 atoms, 30 k-points, light settings) to 25 s (76 atoms, 16 k-points, spin-polarised, light settings) on 16 vCPUs (AMD EPYC), summing to 5.9 min.", "r²SCAN+rVV10 relaxation, 6 runs (spin-polarised): from 18 s (38 atoms, 30 k-points, 2 steps) to 94 s (76 atoms, 60 k-points, 3 steps) on 16 vCPUs (AMD EPYC), summing to 4.7 min.", "r²SCAN+rVV10 single point with band energies, 3 runs (76 atoms, 60 k-points, spin-polarised): from 58 s (bands at 15 k-points) to 2.1 min (bands at 66 k-points) on 16 vCPUs (AMD EPYC), summing to 4.8 min.", "Together these used 4.1 vCPU-hours."]}}